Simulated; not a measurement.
{"formula": "SnVF4", "space_group": "C2/c", "property": "effective masses", "method": {"name": "r²SCAN+U without spin–orbit coupling or phonons, as the bare bands' conductivity masses, averaged over each edge's carriers at 300 K", "program": "The DFT code and BoltzTraP2 26.3.1"}, "notes": ["A carrier's mass is the harmonic mean over directions.", "The distance to the next band is the least at one k-point, among the states within 0.1 eV of the edge.", "Spin–orbit coupling on its heavy atoms can change the masses markedly.", "The moments are held in their order, which a real crystal may have lost at 300 K. Another order, even of nearly the same energy, can halve or double a heavy mass.", "Values are capped at 50 mₑ. A heavier mass is only rough, and the interpolation's noise can make it far too light.", "These masses can depend strongly on the U, and with the same U two codes differed by a quarter in one of our tests. Real carriers in such a crystal may hop as small polarons, which are left out.", "Coordinates of k are in the reciprocal axes of the conventional cell.", "The remaining notes are on the crystal's structure and ground state.", "In our tests on five chlorides and bromides, the gap in r²SCAN with a U was up to 1.5 eV too narrow. We have tested no fluoride, whose gap may be several eV too narrow.", "r²SCAN+U can choose the wrong magnetic order, or give one to a crystal that really has none."], "caution": "Some of these results are doubtful; see the notes after them.", "structure": {"cell": {"a": 7.306, "b": 11.229, "c": 5.229, "beta": 125.08}, "sites": [["Sn", "4e", 0, 0.1496, 0.25], ["V", "4e", 0, 0.5784, 0.25], ["F", "8f", 0.1511, 0.2871, 0.6437], ["F", "8f", 0.1977, 0.451, 0.2267]], "relaxed_in": "r²SCAN+U (U = 1 eV on V)", "starting_structure": "a calculated one from the Alexandria database"}, "values": {"electron_mass_mₑ": 1.1, "electron_masses_by_direction_mₑ": {"at 3° from c": 0.8, "at 3° from the normal to the bc plane": 1.0, "along b": 1.8}, "electron_density_of_states_mass_mₑ": 1.7, "effective_density_of_conduction_states_at_300_K_per_cm3": 5.6e+19, "conduction_bottom_at": "near k = (0.5, 0.01, −0.56)", "distance_to_the_next_conduction_band_of_its_spin_eV": 1.03, "hole_mass_mₑ": 22, "hole_masses_by_direction_mₑ": {"at 10° from the normal to the ab plane": 9.7, "at 10° from a": 44, "along b": "over 50"}, "hole_density_of_states_mass_mₑ": 20, "effective_density_of_valence_states_at_300_K_per_cm3": 2.2e+21, "valence_top_at": "near k = (0.58, 0, −0.07)", "distance_to_the_next_valence_band_of_its_spin_eV": 0.04}, "ground_state": {"method": "r²SCAN+U", "program": "dft", "energy_above_hull_meV_per_atom": 106, "magnetic_order": "antiferromagnetic"}, "notes_on_the_results": {"notes": ["Holes, whose edge lies at a point near k = (0.58, 0, −0.07): 9.69 mₑ at 10° from the normal to the ab plane, 43.5 at 10° from a and 110 along b, with a harmonic mean of 22.2. Their density-of-states mass, with all bands and valleys, is 19.7 mₑ. At the edge's own wavevector, the next band of its spin lies 0.16 eV lower. Among the states within 0.1 eV of the edge, that vertical distance falls to about 0.04 eV.", "The gap of these bands, 1.17 eV, is well under HSE06's, 2.06, but HSE06 can overstate the gaps of such compounds, so either may be the nearer."], "on_the_method": {"known_error": "We have no test on magnets or on bands as narrow as its holes', whose masses depend strongly on the functional and the U, and whose real carriers often hop as small polarons."}}, "run_times": {"this_property": ["r²SCAN+U single point with band energies, 6 runs (12 atoms, 224 k-points, spin-polarised): from 14 s (bands at 2 k-points) to 52 s (bands at 320 k-points) on 16 vCPUs (AMD EPYC), summing to 4.0 min.", "BoltzTraP2, band interpolation and Boltzmann transport (12 atoms, 8 bands, 599 irreducible k-points): 11 s on 4 vCPUs (AMD EPYC).", "Together these used 65 vCPU-minutes."]}}